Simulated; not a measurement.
{"formula": "Nb3Fe5B2", "space_group": "P4/mbm", "property": "Bader charges", "method": {"name": "r²SCAN, with Bader's analysis of the density", "program": "our DFT code", "known_error": "In our tests on over 100 crystals, our DFT code's and VASP's mean charges of an element differed by 0.01 e in the median, and by about 0.3 e at most, in perchlorates, where our DFT code's match a calculation with all the electrons."}, "notes": ["Sites are numbered by element in the order of the structure's list, and are given only where an element's atoms differ by 0.05 e or more.", "A Bader charge is not an oxidation state: in a salt it's usually smaller, and in an alloy it also counts how the atoms share the space.", "Our own script averages the atoms' charges, and gives any maximum of the density on a bond between two like atoms of a non-metal or metalloid to those atoms.", "Electrons between the atoms, as in an electride, count as an atom's unless the density has a maximum there.", "The remaining notes are on the crystal's structure and ground state.", "r²SCAN puts the magnetic metals Cr, Fe and Co too low in energy beside many of their compounds, so one that has been made can seem unstable, most of all where that element is among its competing phases.", "r²SCAN can give a metal moments that are too large, or that the real one lacks, and can choose the wrong order."], "caution": "The crystal's structure or ground state is in some doubt; see the notes after the results.", "structure": {"cell": {"a": 8.717, "c": 3.025}, "sites": [["Nb", "2a", 0, 0, 0], ["Nb", "4g", 0.1749, 0.6749, 0], ["Fe", "2c", 0, 0.5, 0.5], ["Fe", "8j", 0.0696, 0.2222, 0.5], ["B", "4g", 0.3813, 0.8813, 0]], "relaxed_in": "r²SCAN", "starting_structure": "a calculated one from the Alexandria database"}, "values": {"mean_charges_e": {"Nb": 1.11, "Fe": -0.36, "B": -0.76}, "charges_of_unlike_sites_e": {"Nb1": 0.87, "Nb2": 1.22, "Fe1": -0.17, "Fe2": -0.41}, "mean_basin_volumes_Å3": {"Nb": 13.1, "Fe": 11.8, "B": 8.5}}, "ground_state": {"method": "r²SCAN", "program": "our DFT code", "energy_above_hull_meV_per_atom": 172, "magnetic_order": "ferrimagnetic", "kind_of_order_is_decided_in_this_method": false}, "notes_on_the_results": {"notes": ["The remaining notes are on the crystal's structure and ground state.", "The magnetic order is undecided, since the lowest states are too close to rank with confidence."]}, "run_times": {"this_property": ["Our DFT code, r²SCAN single point with Bader charges (20 atoms, 352 k-points, spin-polarised): 78 s on 16 vCPUs (AMD EPYC)."]}}